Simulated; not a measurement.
{"formula": "Ba3Ti2VO8", "space_group": "P-3m1", "property": "magnetocrystalline anisotropy and orbital moments", "method": {"name": "r²SCAN with spin–orbit coupling, in the projected form, by second variation", "program": "dft", "known_error": "On insulators with first-row d³ or high-spin d⁵ ions in our tests, it missed the measured anisotropy by up to 0.35 meV per magnetic atom. On eight of those in the DFT code, second variation missed by up to 0.13 meV, which was half of that crystal's measured value, and gave the wrong sign for one with a tiny anisotropy. r²SCAN has no unique form for spins that can tilt. On 60 random magnets with small cells, in the DFT code but with older PAW data and coarser k-meshes, the spin–orbit part in its multicollinear form, which we trust less, differed from the projected form's by a median of 21%, and had the other sign for 6. In the projected form, second variation came within 10% of self-consistent runs for 56 of the 58 of those that had both."}, "notes": ["These values belong to the calculated collinear order, which may well not be the real one, and another order would have others.", "Spin–orbit coupling is added to the collinear state by second variation. In r²SCAN the spin moments within atomic spheres are V ±2.13 μB. This calculation leaves out the U, so its moments and gap differ from the ground state's. Without spin–orbit coupling, and on a rough k-mesh, the gap is about 1.8 eV.", "The anisotropy is for 0 K, and includes the dipolar energy. We haven't tested the orbital moments against measurements.", "The remaining notes are on the crystal's structure and ground state.", "In our tests on oxides, the gap in r²SCAN with a U missed measured ones by 0.5 eV on average, and was about as often too wide as too narrow.", "r²SCAN+U can choose the wrong magnetic order, or give one to a crystal that really has none."], "caution": "Some of these results are doubtful; see the notes after them.", "values": {"anisotropy_constant_MJ_per_m3": 0.0037, "anisotropy_energy_meV_per_magnetic_atom": 0.005, "easy_axis": "a", "hard_axis": "[0.50 1 −0.01]", "direction_is_clear_of_the_known_error": false, "orbital_moments_μB": {"spins along a": {"V": -0.026}, "spins along [0.01 0.03 1]": {"V": -0.024}}}, "structure": {"cell": {"a": 5.8, "c": 7.472}, "sites": [["Ba", "1a", 0, 0, 0], ["Ba", "2d", "1/3", "2/3", 0.3502], ["Ti", "2d", "1/3", "2/3", 0.7807], ["V", "1b", 0, 0, 0.5], ["O", "2d", "1/3", "2/3", 0.0187], ["O", "6i", 0.1666, 0.8334, 0.6811]], "relaxed_in": "r²SCAN+U (U = 1.4 eV on Ti and 1 eV on V)", "starting_structure": "a calculated one from the Alexandria database"}, "ground_state": {"method": "r²SCAN+U", "program": "dft", "energy_above_hull_meV_per_atom": 26, "magnetic_order": "antiferromagnetic"}, "notes_on_the_results": {"notes": ["In the calculated order, spins are opposed in 2/3 of the V–V pairs at 5.80 Å and in all at 7.47 Å. The real crystal's pattern can be another.", "The easiest direction comes out as a. Spins along [0.01 0.03 1] cost 0.0050 meV per magnetic atom more, and along [0.50 1 −0.01], the hardest, 0.0092. The barrier between the first two is K = 0.0037 MJ/m³. K is less than semilocal functionals usually miss by in an insulator, so which direction is easier isn't settled. The order has less symmetry than the crystal, and this is for the domain whose spins are reversed by the shortest step along [110] and kept by that along a.", "In meV per magnetic atom, the energy along [0.01 0.03 1] less that along a is made of +0.0008 from spin–orbit coupling in second variation and +0.0042 from the dipolar fields between the atoms (without a sample's shape). Half the change in each element's spin–orbit energy is Ba −0.0109, Ti −0.0074, V +0.0200, O −0.0008. That splits what two elements cause together equally between them, and would add up to the first part if second order were exact.", "Orbital moments are means over a site's atoms, projected on orthogonalised (Löwdin) atomic orbitals, in second variation, and positive where parallel to the atom's spin.", "The elements' parts nearly cancel, so second variation may be far off a self-consistent result.", "The dipolar part is summed over the spin density of the run without spin–orbit coupling. It leaves out each atom's field on itself, taking an atom to be all the points that lie nearest to it. With touching spheres as the atoms, it would be +0.0096 meV per magnetic atom, in place of +0.0042.", "In its projected form, r²SCAN sees the spin density only along the direction that is being tested, so a tilt of the spins away from that direction has no exchange field.", "The finest k-mesh has 240 points, with a smearing of 0.05 eV. The directions are compared by their free energies at that smearing. The PAW data and the cutoff, of 594 eV, are the defaults of the DFT code.", "The remaining notes are on the crystal's structure and ground state.", "The lowest calculated mixture of competing phases rests on the fitted energy of V, with which that metal's compounds are usually off by 0.1 eV for each of its atoms, and seldom by over 0.3. Alloys and other metal-rich compounds of V are left out in r²SCAN+U, and one of them might lower the mixture."]}, "run_times": {"this_property": ["r²SCAN single point (28 atoms, 30 k-points, spin-polarised): 16 s on 8 vCPUs (Intel Xeon).", "NumPy and SciPy, dipolar sum over the spin density: 11 s on 8 vCPUs (Intel Xeon).", "r²SCAN single point with force-theorem magnetic anisotropy, continued from the converged state, 2 runs (28 atoms, 30 k-points, spin-polarised): 59 s and 3.3 min (240-point k-mesh for the non-self-consistent bands) on 8 vCPUs (Intel Xeon).", "Together these used 38 vCPU-minutes."]}}